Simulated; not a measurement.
{"property": "migration barrier of a dopant or an impurity", "host": "Mo", "host_structure": "bcc", "guest": "Pd", "defect": "Pd on a site of Mo, paired with a vacancy of Mo", "definition": "The highest point of the lowest path that was found on which the guest can travel without end in at least one direction, counted from the defect's lowest form (a form is a relaxed local minimum). As for diffusion in equilibrium, the path needn't pass through that form, though a guest that starts there has to get out of it first. Only paths on which the vacancy stays within 4.5 Å of the guest's site count, so the path has any way that the vacancy needs round the guest as well as their exchange. It leaves out the energy to form the vacancy.", "method": "Plane-wave PAW DFT in our DFT code, on the host's r²SCAN lattice, with the supercell fixed and all atoms free. Forms were relaxed from many starts and joined by climbing-image elastic bands, in r²SCAN at 420 eV, in 128 sites with 2×2×2 k-points. In all it took 11 relaxations and 12 bands in r²SCAN. r²SCAN's barrier is from single points on the deciding structures, at 520 eV with 4×4×4 k-points. It has no spin polarisation. There is no zero-point, thermal, spin–orbit or added dispersion term.", "known_errors": "r²SCAN missed 10 measured activation energies of solutes in Cu and Al by 0.23 eV on average (at worst 0.56 too low). No other host was checked. The search can miss a lower form or path. A second one, with other random starts and twice the effort, moved 3 of 97 barriers by over 0.1 eV. VASP, on the same structures, came within 0.02 eV of 18 r²SCAN barriers of closed-shell defects in hosts with a gap, on average, and 0.11 at worst.", "migration_barrier_eV": {"r2SCAN": 1.47}, "r2SCAN_barrier_is_for_travel": "in all three dimensions", "highest_hop_in_which_the_guest_moves": {"top_over_the_lowest_form_eV": {"r2SCAN": 0.83}, "top_over_its_own_lower_end_in_r2SCAN_as_relaxed_eV": 0.78}, "diffusion_by_thermal_vacancies": {"about": "The activation energy is the formation energy, less the binding (positive if they attract), plus the migration barrier, all in r²SCAN.", "r2SCAN_vacancy_formation_eV": 3.07, "r2SCAN_binding_of_the_lowest_pair_eV": 0.51, "r2SCAN_activation_energy_eV": 4.02}, "directions": {"about": "These are r²SCAN's as relaxed, and those by extent count from form A. Directions and planes are in the conventional cell, and stand for their equivalents, which together may span more dimensions than one path does. All but the lowest had a lighter search, and so are upper bounds.", "r2SCAN_barriers_by_extent_of_travel_eV": {"in all three dimensions": 1.37}}, "path": {"about": "Structures and energies here are r²SCAN's as relaxed, before the final single points, and energies count from form A. A letter stands for all of a form's copies by symmetry, and a hop may be taken either way. Up to five of the lowest forms are listed, with those on the path. Other atoms than those named may lie well off their sites.", "forms": {"A": {"r2SCAN_energy_eV": 0.0, "is": "Pd on a site of Mo, with a site of Mo empty 2.7 Å from its own. Nearest to the guest are 10 Mo at 2.73 to 3.00 Å and 3 Mo at 3.20 Å."}, "B": {"r2SCAN_energy_eV": 0.46, "is": "Pd on a site of Mo, with a site of Mo empty 3.1 Å from its own. Nearest to the guest are 8 Mo at 2.75 to 2.80 Å and 5 Mo at 3.09 to 3.16 Å."}, "C": {"r2SCAN_energy_eV": 0.47, "is": "Pd on a site of Mo, with a site of Mo empty 4.5 Å from its own. Nearest to the guest are 8 Mo at 2.78 to 2.79 Å and 6 Mo at 3.08 to 3.11 Å."}}, "hops": [{"hop": 1, "between": ["A", "C"], "largest_moves": "Mo by 2.7 Å", "r2SCAN_energies_along_it_eV": [0.0, 0.32, 1.1, 1.37, 1.33, 1.31, 0.82, 0.47], "is_the_highest": true}, {"hop": 2, "between": ["A", "A"], "largest_moves": "Pd by 2.4 Å", "r2SCAN_energies_along_it_eV": [0.0, 0.14, 0.56, 0.78, 0.54, 0.16, 0.0]}], "a_sequence_of_hops_that_repeats": [1, 1, 2], "at_the_highest_saddle": "Nearest to the guest are 9 Mo at 2.67 to 2.92 Å and 2 Mo at 3.17 to 3.21 Å."}, "r2SCAN_as_relaxed_by_sites_in_the_supercell_eV": {"128": 1.37}, "structures": {"about": "The cells are the host's r²SCAN ones. The atoms are those within 4.5 Å of the guest, in Å from it, as r²SCAN relaxed them. The saddle needn't lie beside the lowest form.", "space_group": "Im-3m (229)", "conventional_cell_ang": [[3.151, 0.0, 0.0], [0.0, 3.151, 0.0], [0.0, 0.0, 3.151]], "supercell_ang": [[0.0, 12.605, 0.0], [12.605, 0.0, 0.0], [0.0, 0.0, -12.605]], "lowest_form": ["Pd 0.00 0.00 0.00", "Mo -1.68 1.52 -1.52", "Mo 1.52 1.52 1.68", "Mo 1.52 -1.68 -1.52", "Mo -1.68 1.51 1.68", "Mo -1.67 -1.68 -1.51", "Mo 1.51 -1.68 1.68", "Mo -1.67 -1.67 1.67", "Mo 3.00 -0.07 0.07", "Mo -0.07 -0.07 -3.00", "Mo -0.07 3.00 0.07", "Mo -0.09 -0.09 3.20", "Mo -0.09 -3.20 0.09", "Mo -3.20 -0.09 0.09", "Mo 3.05 3.05 0.09", "Mo 3.05 -0.09 -3.05", "Mo -0.09 3.05 -3.05", "Mo 3.06 -0.08 3.24", "Mo 3.06 -3.24 0.08", "Mo -0.08 -3.24 -3.06", "Mo -0.08 3.06 3.24", "Mo -3.24 -0.08 -3.06", "Mo -3.24 3.06 0.08"], "highest_saddle": ["Pd 0.00 0.00 0.00", "Mo 1.28 1.28 1.96", "Mo 1.32 -1.90 -1.35", "Mo -1.90 1.32 -1.35", "Mo -0.29 2.86 0.25", "Mo 2.86 -0.29 0.25", "Mo -0.27 -0.27 -2.87", "Mo 1.29 -1.87 1.82", "Mo -1.87 1.29 1.82", "Mo -1.84 -1.84 -1.32", "Mo -1.84 -1.84 1.81", "Mo 2.26 2.26 -0.33", "Mo -0.29 -0.29 3.37", "Mo -0.28 -3.40 0.24", "Mo -3.40 -0.28 0.24", "Mo 2.85 -0.26 -2.87", "Mo -0.26 2.85 -2.87", "Mo 2.87 -0.29 3.41", "Mo -0.29 2.87 3.41", "Mo -3.45 2.87 0.23", "Mo 2.87 -3.45 0.23"]}, "warnings_in_any_run_including_those_set_aside": {"cutoff_below_recommended": "The cutoff of 420 eV is below the recommended 500 eV."}, "run_times": ["a stretch of the search, which is many r²SCAN relaxations and elastic bands, in our DFT code, 2 runs (127 atoms): 3,346 to 6,621 s each on 32 vCPUs (AMD EPYC).", "r²SCAN single point, at the higher cutoff and on the finer mesh, in our DFT code, 4 runs (127 atoms): 343 to 397 s each on 16 vCPUs (AMD EPYC).", "r²SCAN single point, at the higher cutoff and on the finer mesh, in our DFT code, 4 runs (127 atoms): 571 to 635 s each on 32 vCPUs (AMD EPYC).", "r²SCAN relaxation and single point of a cell without the pair, in our DFT code, 3 runs (127 to 128 atoms): 394 to 501 s each on 16 vCPUs (AMD EPYC).", "r²SCAN relaxation and single point of a cell without the pair, in our DFT code, 3 runs (127 to 128 atoms): 544 to 641 s each on 32 vCPUs (AMD EPYC)."]}